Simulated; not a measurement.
{"formula": "V11Fe", "space_group": "Immm", "property": "Bader charges", "method": {"name": "r²SCAN, with Bader's analysis of the density", "program": "our DFT code", "known_error": "In our tests on over 100 crystals, our DFT code's and VASP's mean charges of an element differed by 0.01 e in the median, and by about 0.3 e at most, in perchlorates, where our DFT code's match a calculation with all the electrons."}, "notes": ["Sites are numbered by element in the order of the structure's list, and are given only where an element's atoms differ by 0.05 e or more.", "A Bader charge is not an oxidation state: in a salt it's usually smaller, and in an alloy it also counts how the atoms share the space.", "Our own script averages the atoms' charges, and gives any maximum of the density on a bond between two like atoms of a non-metal or metalloid to those atoms.", "Electrons between the atoms, as in an electride, count as an atom's unless the density has a maximum there.", "The remaining notes are on the crystal's structure and ground state.", "r²SCAN puts the magnetic metals Cr, Fe and Co too low in energy beside many of their compounds, so one that has been made can seem unstable, most of all where that element is among its competing phases.", "r²SCAN can give a metal moments that are too large, or that the real one lacks, and can choose the wrong order."], "values": {"mean_charges_e": {"V": 0.11, "Fe": -1.21}, "charges_of_unlike_sites_e": {"V1": 0.05, "V2": 0.23, "V3": 0.03, "V4": 0.05, "V5": 0.13}, "mean_basin_volumes_Å3": {"V": 12.8, "Fe": 15.9}}, "structure": {"cell": {"a": 4.189, "b": 5.949, "c": 12.594}, "sites": [["V", "2a", 0, 0, 0], ["V", "4h", 0, 0.2441, 0.5], ["V", "4i", 0, 0, 0.3306], ["V", "4j", 0.5, 0, 0.1657], ["V", "8l", 0, 0.253, 0.164], ["Fe", "2d", 0.5, 0, 0.5]], "relaxed_in": "r²SCAN", "starting_structure": "a guess, made by putting other elements into another crystal's structure, and relaxing or resizing it with learned potentials"}, "ground_state": {"method": "r²SCAN", "program": "our DFT code", "energy_above_hull_meV_per_atom": 8, "magnetic_order": "ferrimagnetic"}, "run_times": {"this_property": ["Our DFT code, r²SCAN single point with Bader charges (12 atoms, 540 k-points, spin-polarised): 73 s on 16 vCPUs (AMD EPYC)."]}}